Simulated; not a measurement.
{"formula": "CsLaCdS3", "space_group": "Cmcm", "property": "effective masses", "method": {"name": "r²SCAN+rVV10 without spin–orbit coupling or phonons, as the bare bands' conductivity masses, averaged over each edge's carriers at 300 K", "program": "The DFT code and BoltzTraP2 26.3.1", "known_error": "In our tests against HSE06 with spin–orbit coupling, r²SCAN's mean masses were 8% off for the electrons of 12 semiconductors and 13% off for the holes of nine, which were mostly too light."}, "notes": ["A carrier's mass is the harmonic mean over directions.", "The distance to the next band is the least at one k-point, among the states within 0.1 eV of the edge.", "The remaining notes are on the crystal's structure and ground state.", "The gap in r²SCAN+rVV10 is typically 20 to 30% too narrow, by our tests."], "values": {"electron_mass_mₑ": 0.38, "electron_masses_by_direction_mₑ": {"along a": 0.3, "along c": 0.35, "along b": 0.56}, "electron_density_of_states_mass_mₑ": 0.37, "effective_density_of_conduction_states_at_300_K_per_cm3": 5.7e+18, "conduction_bottom_at": "Γ", "distance_to_the_next_conduction_band_eV": 0.32, "hole_mass_mₑ": 2.9, "hole_masses_by_direction_mₑ": {"along a": 1.8, "along b": 3.0, "along c": 8.4}, "hole_density_of_states_mass_mₑ": 8.3, "effective_density_of_valence_states_at_300_K_per_cm3": 6e+20, "valence_top_at": "Γ", "distance_to_the_next_valence_band_eV": 0.0}, "structure": {"cell": {"a": 4.307, "b": 15.179, "c": 11.197}, "sites": [["Cs", "4c", 0, 0.2604, 0.25], ["La", "4a", 0, 0, 0], ["Cd", "4c", 0, 0.5414, 0.25], ["S", "4c", 0, 0.944, 0.25], ["S", "8f", 0, 0.3786, 0.5558]], "relaxed_in": "r²SCAN+rVV10", "starting_structure": "a calculated one from the Open Quantum Materials Database"}, "ground_state": {"method": "r²SCAN+rVV10", "program": "dft", "energy_above_hull_meV_per_atom": 6, "magnetic_order": "none"}, "notes_on_the_results": {"notes": ["The remaining notes are on the crystal's structure and ground state.", "The crystal's relaxation began in space group Pnma with 24 atoms in the primitive cell, and ended within 0.03 Å of the higher symmetry of space group Cmcm."]}, "run_times": {"this_property": ["r²SCAN+rVV10 single point with band energies, 6 runs (12 atoms, 24 k-points): from 4 s (bands at 42 k-points) to 19 s (bands at 255 k-points) on 16 vCPUs, summing to 70 s.", "r²SCAN+rVV10 single point with band energies (12 atoms, 24 k-points, bands at 1 k-point): 5 s on 4 vCPUs (AMD EPYC).", "BoltzTraP2, band interpolation and Boltzmann transport (12 atoms, 8 bands, 568 irreducible k-points): 13 s on 4 vCPUs (AMD EPYC).", "Together these used 20 vCPU-minutes."]}}